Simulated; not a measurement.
{"material": "amorphous SiO₂/largely crystalline HfO₂ with an oxide layer of 75% In and 25% V", "family": "dipole layers between amorphous silica and largely crystalline hafnia", "design": {"dopant": "In", "codopant": "V", "share": 25}, "added_cations_1e14_per_cm2": {"In": 5.44, "V": 1.81}, "method": "Learned potentials made this structure. NEP89 quenched the two films, and PET-MAD relaxed them, and then, with every mass set to 25 u, melted the middle of the stack at 5000 K, held it at 3200 K for 4.5 ps, cooled it to 1400 K in 9 ps and then to 100 K, and relaxed it. r²SCAN at 500 eV (PAW, Γ point, dipole correction) then relaxed it for up to 12 steps, towards 0.12 eV/Å. Atoms tagged 0 stayed where the potentials put them, and those tagged 2 moved as one body. The undoped stacks' and crystalline oxides' values were calculated beforehand in the DFT code, with the same PAW files. A threshold shift is the vacuum step of a blank, which is the same stack with a layer of HfO₂, less this stack's.", "check_against_measurements": "This method missed its check: for six elements, differences between mean shifts were 0.32 V off, where 0.25 was allowed and predicting no change gives 0.44. That supports a large change's direction, and not its size. The other quantities are unchecked. No measured shift was compared for In. No measured shift was compared for V.", "limits": "There is no silicon channel, gate metal or fixed charge, and the layer was put at the interface by hand. The potentials have no explicit long-range electrostatics. PET-MAD's energies favour large dipoles more than r²SCAN's do, so it probably exaggerates differences between layers. The slab's free faces can set its gap. The melt's height is fixed by an assumed volume for each oxide, which the added thickness mostly repeats.", "note": "This is one small glass. Its step scatters from glass to glass by 0.6 to 1.2 V, depending on the layer, so only the mean of many is a prediction. A state's shares are as the DFT code divides it among the atoms, and another division would give other shares.", "zero_of_the_shifts": "The blank only adds HfO₂ to HfO₂, which should shift nothing, yet its vacuum step lies 0.26 ± 0.05 V from that of the stack with no layer, for an unknown cause. So the zero of these shifts is unsure by about that much, and those from the blank were mostly more negative than the measured ones. This layer's mean shift is negative from the blank and positive from the stack with no layer, so the calculation doesn't show which way it moves a threshold.", "threshold_shift_of_all_cells_V": {"mean": -0.093, "standard_error": 0.066, "cells": 123, "mean_from_the_stack_with_no_layer": 0.174}, "r2SCAN": {"vacuum_step_hafnia_less_silica_eV": -1.442, "slab_gap_eV": 2.411, "highest_filled_state_shares": {"O": 0.94, "Si": 0.01, "Hf": 0.04, "In": 0.01, "V": 0.0}, "lowest_empty_state_shares": {"O": 0.35, "Si": 0.0, "Hf": 0.02, "In": 0.23, "V": 0.4}, "threshold_shift_V": -0.235, "largest_force_left_eV_per_angstrom": 0.074, "dopants": {"In": {"effective_coordination_number": 4.33, "oxygen_bond_angstrom": 2.107, "share_of_its_oxygens_on_Si": 0.18, "share_of_its_oxygens_on_Hf": 0.59}, "V": {"effective_coordination_number": 3.37, "oxygen_bond_angstrom": 1.697, "share_of_its_oxygens_on_Si": 0.12, "share_of_its_oxygens_on_Hf": 0.25}}, "Si_O_Si_bridges": 46, "oxygens_on_one_Si": 4, "O_O_bonds": 0}, "structure_from_the_learned_potentials": {"cell_angstrom": [10.5, 10.5, 29.0], "elements": "O O O O Si O O Si Si Si O O Si O O O O Si Si O O O O O Si Si O Si O O O O O Si Si Si O Si Si Si Si O O O O O O Si O O O O O O O O O O Si Si Si O O Si O O Si O O O Si O O O Hf O O Hf O O O Hf O O Hf O Hf Hf O O O O Hf Hf Hf O O O Hf Hf O O O O O O O Hf Hf Hf Hf O O Hf Hf O O O O Hf O O Hf Hf O Hf O Hf O O O Hf O O O O O O Hf O O O O O In O O O O V O O V In In In In In O O O O O O O O", "tags": "0100101111100111011011101001101010000000011100100110101000010000011011102121121212222122211211122112222222111111122211111211211212121212222212111111111111111111111111", "positions_angstrom": [[6.782, 2.084, 7.285], [9.601, 8.402, 10.3], [2.41, 1.189, 8.082], [6.141, 0.869, 5.045], [1.364, 6.243, 11.752], [6.708, 7.78, 6.313], [5.46, 7.417, 12.068], [10.432, 0.83, 11.33], [10.187, 5.243, 9.578], [6.717, 8.372, 11.674], [1.104, 4.757, 12.411], [4.824, 8.987, 5.166], [7.979, 6.825, 6.731], [5.239, 1.991, 11.907], [4.572, 6.091, 9.806], [0.928, 6.107, 10.191], [10.348, 5.186, 7.967], [2.445, 0.39, 9.496], [8.446, 7.481, 9.622], [9.706, 1.882, 7.687], [1.355, 0.795, 10.598], [6.842, 1.22, 13.718], [8.775, 5.945, 10.004], [5.014, 4.557, 7.482], [5.72, 0.576, 12.755], [10.426, 5.354, 6.351], [1.465, 5.712, 5.9], [10.338, 3.747, 12.088], [2.208, 9.341, 9.082], [2.702, 5.34, 8.177], [10.11, 3.871, 10.46], [10.083, 3.88, 5.795], [10.454, 2.13, 12.304], [9.359, 0.531, 8.522], [7.016, 2.098, 5.672], [4.957, 0.007, 5.773], [5.346, 5.989, 5.223], [6.513, 0.741, 8.142], [1.21, 9.049, 7.805], [5.143, 7.518, 5.833], [9.977, 2.309, 6.141], [7.007, 7.992, 10.12], [10.162, 10.008, 12.278], [9.212, 4.241, 13.141], [9.336, 6.486, 5.856], [7.905, 10.429, 8.16], [3.818, 0.782, 10.195], [2.366, 6.455, 7.05], [0.948, 1.643, 5.806], [6.341, 9.94, 11.772], [6.136, 1.415, 9.558], [7.331, 5.355, 6.921], [0.363, 7.398, 12.408], [8.602, 1.874, 5.332], [4.22, 3.424, 9.644], [1.222, 7.476, 7.595], [6.362, 3.542, 5.272], [3.753, 7.246, 6.696], [2.174, 0.802, 6.486], [4.498, 6.22, 11.456], [5.979, 4.816, 6.202], [10.334, 9.829, 8.081], [5.356, 10.391, 7.371], [4.13, 4.898, 8.798], [1.809, 9.721, 6.458], [2.941, 6.61, 11.892], [4.827, 2.04, 10.278], [3.577, 0.885, 5.666], [9.358, 0.873, 10.111], [4.994, 4.794, 11.928], [9.72, 8.468, 11.922], [8.545, 7.534, 8.051], [7.608, 5.569, 22.128], [9.345, 2.023, 20.202], [2.356, 6.688, 22.425], [2.225, 6.959, 20.279], [5.869, 9.414, 20.081], [9.358, 1.437, 22.426], [2.352, 9.414, 20.002], [7.606, 8.095, 21.936], [4.094, 6.545, 18.615], [4.106, 4.104, 23.525], [4.098, 2.848, 21.942], [5.856, 8.061, 23.888], [2.356, 1.439, 22.426], [7.736, 8.555, 15.397], [5.858, 6.687, 22.42], [4.105, 9.354, 23.523], [2.359, 5.254, 23.955], [0.649, 1.572, 18.408], [9.347, 9.602, 19.939], [0.603, 8.095, 21.939], [7.641, 8.277, 19.823], [2.454, 0.349, 18.536], [3.977, 3.01, 19.796], [5.859, 5.253, 23.949], [0.604, 2.845, 21.944], [2.473, 5.651, 16.657], [5.831, 0.307, 18.617], [5.857, 1.437, 22.425], [9.357, 2.81, 23.897], [2.354, 8.061, 23.894], [5.856, 0.001, 23.952], [2.357, 0.003, 23.953], [4.106, 0.322, 22.133], [7.606, 2.845, 21.941], [3.978, 5.181, 14.637], [5.983, 5.639, 18.579], [7.469, 2.943, 19.807], [0.788, 2.97, 19.854], [4.08, 8.211, 19.81], [4.237, 2.5, 15.039], [7.366, 7.126, 17.917], [0.606, 9.35, 23.524], [7.607, 9.349, 23.522], [9.357, 10.5, 23.953], [2.859, 3.64, 18.109], [0.582, 6.998, 18.198], [6.015, 6.925, 20.28], [9.436, 0.468, 18.451], [9.282, 7.017, 20.199], [7.607, 0.32, 22.135], [2.107, 5.586, 18.677], [3.741, 4.014, 16.311], [9.356, 8.058, 23.891], [0.568, 8.286, 19.772], [4.147, 9.528, 18.233], [7.608, 4.103, 23.522], [5.864, 1.645, 20.276], [9.355, 5.252, 23.951], [0.675, 9.608, 18.126], [0.607, 4.102, 23.528], [2.422, 1.619, 20.265], [5.855, 2.812, 23.893], [5.28, 7.786, 16.141], [0.607, 0.318, 22.134], [0.608, 5.567, 22.135], [2.355, 2.812, 23.898], [9.358, 6.686, 22.422], [4.098, 8.097, 21.939], [7.601, 1.572, 18.291], [4.106, 5.571, 22.134], [6.022, 10.447, 16.395], [0.271, 4.507, 18.778], [4.111, 0.408, 15.423], [4.485, 10.411, 13.52], [2.373, 0.498, 16.458], [5.414, 4.496, 17.093], [9.52, 0.066, 16.358], [6.73, 8.503, 16.63], [7.528, 9.533, 18.116], [7.863, 4.624, 18.813], [8.507, 4.187, 14.801], [9.348, 5.81, 17.953], [7.818, 0.792, 15.429], [3.394, 7.005, 15.357], [5.159, 3.71, 13.569], [0.841, 9.592, 16.009], [4.226, 1.553, 18.301], [9.078, 5.35, 15.927], [2.247, 8.603, 14.998], [6.876, 4.376, 14.53], [8.739, 2.663, 15.487], [8.18, 8.157, 12.45], [2.4, 4.252, 20.345], [5.653, 4.138, 19.892]]}, "structure_after_r2SCAN": {"cell_angstrom": [10.5, 10.5, 29.0], "elements": "O O O O Si O O Si Si Si O O Si O O O O Si Si O O O O O Si Si O Si O O O O O Si Si Si O Si Si Si Si O O O O O O Si O O O O O O O O O O Si Si Si O O Si O O Si O O O Si O O O Hf O O Hf O O O Hf O O Hf O Hf Hf O O O O Hf Hf Hf O O O Hf Hf O O O O O O O Hf Hf Hf Hf O O Hf Hf O O O O Hf O O Hf Hf O Hf O Hf O O O Hf O O O O O O Hf O O O O O In O O O O V O O V In In In In In O O O O O O O O", "tags": "0100101111100111011011101001101010000000011100100110101000010000011011102121121212222122211211122112222222111111122211111211211212121212222212111111111111111111111111", "positions_angstrom": [[6.782, 2.084, 7.285], [9.623, 8.408, 10.293], [2.41, 1.189, 8.082], [6.141, 0.869, 5.045], [1.351, 6.244, 11.731], [6.708, 7.78, 6.313], [5.447, 7.475, 12.024], [10.444, 0.839, 11.324], [10.15, 5.253, 9.572], [6.722, 8.43, 11.69], [1.073, 4.763, 12.395], [4.824, 8.987, 5.166], [7.979, 6.825, 6.731], [5.156, 2.023, 11.859], [4.576, 6.112, 9.78], [0.896, 6.11, 10.181], [10.348, 5.186, 7.967], [2.446, 0.379, 9.489], [8.442, 7.514, 9.624], [9.706, 1.882, 7.687], [1.369, 0.806, 10.594], [6.556, 1.414, 13.792], [8.746, 5.97, 10.007], [5.014, 4.557, 7.482], [5.596, 0.633, 12.752], [10.426, 5.354, 6.351], [1.465, 5.712, 5.9], [10.299, 3.76, 12.068], [2.205, 9.332, 9.082], [2.702, 5.34, 8.177], [10.072, 3.878, 10.443], [10.083, 3.88, 5.795], [10.459, 2.147, 12.29], [9.359, 0.531, 8.522], [7.016, 2.098, 5.672], [4.957, 0.007, 5.773], [5.346, 5.989, 5.223], [6.513, 0.741, 8.142], [1.21, 9.049, 7.805], [5.143, 7.518, 5.833], [9.977, 2.309, 6.141], [7.027, 8.09, 10.125], [10.191, 10.014, 12.273], [9.148, 4.255, 13.086], [9.336, 6.486, 5.856], [7.905, 10.429, 8.16], [3.835, 0.752, 10.155], [2.366, 6.455, 7.05], [0.948, 1.643, 5.806], [6.381, 10.003, 11.877], [6.137, 1.422, 9.553], [7.331, 5.355, 6.921], [0.368, 7.404, 12.409], [8.602, 1.874, 5.332], [4.193, 3.424, 9.622], [1.222, 7.476, 7.595], [6.362, 3.542, 5.272], [3.753, 7.246, 6.696], [2.174, 0.802, 6.486], [4.496, 6.261, 11.429], [5.979, 4.816, 6.202], [10.334, 9.829, 8.081], [5.356, 10.391, 7.371], [4.13, 4.898, 8.798], [1.809, 9.721, 6.458], [2.924, 6.634, 11.849], [4.806, 2.04, 10.239], [3.577, 0.885, 5.666], [9.366, 0.872, 10.112], [4.986, 4.839, 11.907], [9.73, 8.478, 11.913], [8.545, 7.534, 8.051], [7.21, 5.624, 21.945], [8.927, 2.063, 19.999], [1.958, 6.743, 22.242], [1.859, 7.012, 20.096], [5.471, 9.455, 19.9], [8.96, 1.492, 22.243], [1.961, 9.481, 19.841], [7.208, 8.15, 21.753], [3.714, 6.62, 18.405], [3.708, 4.159, 23.342], [3.7, 2.903, 21.759], [5.458, 8.116, 23.705], [1.958, 1.494, 22.243], [7.434, 8.611, 15.276], [5.46, 6.742, 22.237], [3.707, 9.408, 23.34], [1.961, 5.309, 23.772], [0.267, 1.632, 18.262], [8.983, 9.637, 19.787], [0.205, 8.15, 21.756], [7.252, 8.323, 19.651], [2.064, 0.428, 18.382], [3.58, 3.085, 19.622], [5.461, 5.308, 23.766], [0.206, 2.9, 21.761], [2.099, 5.712, 16.427], [5.411, 0.341, 18.444], [5.459, 1.492, 22.242], [8.959, 2.864, 23.714], [1.956, 8.116, 23.711], [5.458, 0.056, 23.768], [1.959, 0.058, 23.77], [3.708, 0.377, 21.95], [7.208, 2.9, 21.758], [3.69, 5.223, 14.46], [5.596, 5.695, 18.366], [7.07, 2.993, 19.6], [0.386, 3.047, 19.678], [3.687, 8.256, 19.629], [3.942, 2.496, 14.894], [6.994, 7.187, 17.767], [0.208, 9.405, 23.341], [7.209, 9.404, 23.339], [8.959, 10.555, 23.77], [2.534, 3.74, 17.925], [0.235, 7.07, 18.031], [5.614, 6.965, 20.095], [9.074, 0.51, 18.311], [8.893, 7.047, 20.006], [7.209, 0.375, 21.952], [1.744, 5.654, 18.46], [3.37, 4.043, 16.09], [8.958, 8.113, 23.708], [0.203, 8.345, 19.598], [3.737, 9.583, 18.057], [7.21, 4.158, 23.338], [5.508, 1.687, 20.086], [8.958, 5.307, 23.768], [0.296, 9.668, 17.942], [0.209, 4.156, 23.345], [2.022, 1.692, 20.092], [5.457, 2.867, 23.71], [4.971, 7.823, 15.951], [0.209, 0.373, 21.95], [0.211, 5.622, 21.952], [1.957, 2.867, 23.715], [8.96, 6.741, 22.239], [3.7, 8.152, 21.756], [7.202, 1.654, 18.008], [3.708, 5.626, 21.951], [5.615, 10.482, 16.27], [-0.098, 4.557, 18.56], [3.662, 0.332, 15.226], [4.312, 10.42, 13.378], [1.966, 0.714, 16.306], [5.048, 4.562, 16.868], [9.152, 0.196, 16.229], [6.39, 8.59, 16.464], [7.172, 9.605, 17.973], [7.481, 4.672, 18.628], [8.329, 4.357, 14.695], [8.973, 5.903, 17.833], [7.382, 1.118, 15.61], [3.104, 7.062, 15.193], [5.019, 3.699, 13.523], [0.499, 9.787, 15.823], [3.826, 1.608, 18.167], [8.87, 5.571, 15.763], [2.154, 8.863, 15.027], [6.715, 4.569, 14.362], [8.468, 2.896, 15.516], [8.194, 8.172, 12.439], [1.996, 4.316, 20.151], [5.264, 4.186, 19.671]]}, "run_times": ["melt and quench of 2 cells with the learned potential PET-MAD, 64 runs (166 atoms): 2,128 to 5,548 s each on 4 vCPUs (AMD EPYC, Intel Xeon).", "r²SCAN relaxation, 127 runs (166 atoms): 118 to 1,987 s each on 16 vCPUs (AMD EPYC, Intel Xeon).", "HSE06 single point, 4 runs (166 atoms): 522 to 996 s each on 16 vCPUs (AMD EPYC, Intel Xeon)."]}